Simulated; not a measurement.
{"formula": "La6Ge2SiTe3", "space_group": "C2/m", "property": "orbital make-up of the electronic states", "method": {"name": "r²SCAN+rVV10, with Löwdin's projections of the states", "program": "our DFT code", "known_error": "In our tests on 61 crystals, our DFT code and VASP agreed within 0.05 eV on a centre and 1 point on a share nine times in ten, but another choice of orbitals often changes a share by 10 to 60% of itself, and typically moves a centre by 0.1 eV, or by 0.3 for an early metal's d and 0.7 for a metal's p."}, "notes": ["Our DFT code projects the states on free atoms' orbitals, made orthogonal by Löwdin's method, and our own script averages over energy, so counts and shares are approximate.", "A shell's centre is the mean energy of the middle 80% of its filled states, over all its element's atoms, and its marks are the means around their 10% and 90% points. Its count includes its share of the bonds, so a formally empty shell has one too.", "Energies are from the Fermi level, and states are counted down to −12 eV, or −17 for La 5d, Ge 4s, Ge 4p, Si 3p, Te 5s and Te 5p. A shell may have gaps between its marks, so its centre is a mean and needn't be a level. Weight in a distant band can pull a mark far out, and the centre too.", "Densities of states are of both spins, and are converged to about 5%, except beside narrow peaks and in dips. Those at the Fermi level are averaged over about 0.1 eV, so beside a steep edge they take in its tail.", "The rest of the states lies in shells that aren't named, such as most elements' outer s, or in no orbital, as between the atoms. Most metals' empty p shells aren't projected on, so their neighbours' counts and shares take in part of that weight.", "The d shell of La is wide enough to take in part of the neighbours' states, so its weight in the filled states and at the Fermi level can be too high.", "The f shell of La is empty in the free atom, so its count is mixed in from other states, and its weight in the filled states and at the Fermi level depends much on the projection.", "These states are calculated without spin–orbit coupling, which would split Te 5p."], "caution": "The crystal's structure or ground state is in some doubt; see the notes after the results.", "values": {"filled_shells": {"La 5d": {"electrons_per_atom": 2.0, "centre_eV": null, "lower_mark_eV": null, "upper_mark_eV": -0.4}, "La 4f": {"electrons_per_atom": 0.1, "centre_eV": -1.17, "lower_mark_eV": -4.1, "upper_mark_eV": -0.3}, "Ge 4s": {"electrons_per_atom": 1.4, "centre_eV": -7.05, "lower_mark_eV": -7.2, "upper_mark_eV": -6.6}, "Ge 4p": {"electrons_per_atom": 3.2, "centre_eV": -0.75, "lower_mark_eV": -2.3, "upper_mark_eV": -0.4}, "Si 3p": {"electrons_per_atom": 3.2, "centre_eV": -0.75, "lower_mark_eV": -2.4, "upper_mark_eV": -0.4}, "Te 5s": {"electrons_per_atom": 1.6, "centre_eV": -11.16, "lower_mark_eV": -11.3, "upper_mark_eV": -11.0}, "Te 5p": {"electrons_per_atom": 4.5, "centre_eV": -2.9, "lower_mark_eV": -3.6, "upper_mark_eV": -1.9}}, "states_at_the_fermi_level_per_eV_per_atom": 0.092, "mean_states_per_eV_per_atom_in_ranges_from_the_fermi_level": {"−1.5 to 0 eV": 1.0, "−0.3 to 0 eV": 0.31, "0 to 0.3 eV": 0.08, "0 to 1.5 eV": 0.32}, "shares_at_the_fermi_level_percent": {"La 5d": 41, "Ge 4p": 25, "Si 3p": 11, "Te 5p": 11, "La 4f": 10, "the rest": 2}, "states_at_the_fermi_level_per_eV_per_atom_of_its_element": {"La 5d": 0.076, "La 4f": 0.018, "Ge 4s": 0.0, "Ge 4p": 0.14, "Si 3p": 0.12, "Te 5s": 0.0, "Te 5p": 0.039}}, "structure": {"cell": {"a": 19.771, "b": 4.481, "c": 9.097, "beta": 104.41}, "sites": [["La", "4i", 0.1606, 0, 0.0975], ["La", "4i", 0.1724, 0, 0.5688], ["La", "4i", 0.4944, 0, 0.765], ["Ge", "4i", 0.3334, 0, 0.6668], ["Si", "2a", 0, 0, 0], ["Te", "2c", 0, 0, 0.5], ["Te", "4i", 0.3332, 0, 0.1667]], "relaxed_in": "r²SCAN+rVV10", "starting_structure": "a calculated one from the Alexandria database"}, "ground_state": {"method": "r²SCAN+rVV10", "program": "our DFT code", "energy_above_hull_meV_per_atom": 15, "magnetic_order": "none"}, "notes_on_the_results": {"notes": ["Part of La 5d lies far down, among the s bands, which pull its lower mark down to −7.0 eV, and can pull its centre too, which comes out at −1.90 eV, so neither is given as a value.", "Within 1.5 eV of the Fermi level the density of states, per eV and atom and averaged over about 0.1 eV, is highest (2.20) at −0.50 eV. It stays above half of that from −1.13 to −0.33 eV. Within 1.5 eV of the Fermi level it is lowest (0.061) at +0.05 eV.", "The remaining notes are on the crystal's structure and ground state.", "The ground state's bands, in r²SCAN+rVV10, touch or overlap only slightly, and that functional can close a real gap."]}, "run_times": {"this_property": ["Our DFT code, r²SCAN+rVV10 single point with density of states (12 atoms, 256 k-points, 1,800-point k-mesh for the density of states): 2.4 min on 16 vCPUs (AMD EPYC)."]}}